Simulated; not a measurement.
{"formula": "MgMn6GaGe5", "space_group": "Cm", "property": "magnetic ground state among collinear orders", "method": {"name": "r²SCAN", "program": "dft", "known_error": "On metals of V to Ni other than oxides and halides in our tests, it told rightly whether a magnet has a net moment or is an antiferromagnet in 82 of 96, made strong magnets' net moments 14% too large on average, and gave moments to 13 of 22 that have no magnetic order. Its competing phases and elements may have used any of our builds. Put on one zero, their energies agreed within 0.13 meV per atom in nine of ten, but about one magnetic run in fifty ended in another state."}, "notes": ["The moments are spins alone, and a site's is that within a sphere whose radius is about 0.4 of its atom's shortest bond.", "A label such as Mn1 counts that element's sites, in the structure's order.", "Plain r²SCAN's moments in the antiferromagnetic metals that we tested were about right where the measured ones are large, but 1 to 2 μB too high where those are about 2 μB or less. Plain r²SCAN also gives moments, small or large, to many metals that have no magnetic order.", "r²SCAN's large moments on Mn made several metals' volumes over 5% too large in our tests."], "caution": "Some of these results are doubtful; see the notes after them.", "values": {"magnetic_order": "antiferromagnetic", "kind_of_order_is_decided_in_this_method": true, "net_moment_μB_per_formula_unit": 0.0, "site_moments_μB": {"Mn1": [3.16, -3.16], "Mn3": [2.9, -2.9], "Mn2": [3.31, -3.31], "Mn4": [3.06, -3.06], "Ga": [0.04, -0.04], "Ge1": [0.05, -0.05], "Ge2": [0.07, -0.07], "Ge5": [0.13, -0.13], "Ge3": [0.06, -0.06], "Ge4": [0.12, -0.12]}, "list_of_orders": [{"order": "the ground state's order (spins opposed in 1/3 of the Mn–Mn pairs at 2.65 Å and none at 4.04 Å)", "energy_meV_per_magnetic_atom": -36}, {"order": "parallel spins", "energy_meV_per_magnetic_atom": 0}, {"order": "spins opposed in 1/3 of the Mn–Mn pairs at 2.65 Å and 1/3 at 4.04 Å", "energy_meV_per_magnetic_atom": 19.6}, {"order": "spins opposed in 2/3 of the Mn–Mn pairs at 2.65 Å and none at 4.04 Å", "energy_meV_per_magnetic_atom": 26}]}, "structure": {"cell": {"a": 9.148, "b": 5.299, "c": 8.093, "beta": 90}, "sites": [["Mg", "2a", 0, 0, 0], ["Mn", "2a", 0.4988, 0, 0.2406], ["Mn", "2a", 0.4991, 0, 0.7278], ["Mn", "4b", 0.2504, 0.2485, 0.231], ["Mn", "4b", 0.2509, 0.2488, 0.7394], ["Ga", "2a", 0.0043, 0, 0.3365], ["Ge", "2a", 0.0054, 0, 0.6564], ["Ge", "2a", 0.3199, 0, 0.4824], ["Ge", "2a", 0.3359, 0, 0.987], ["Ge", "2a", 0.6609, 0, 0.9877], ["Ge", "2a", 0.6736, 0, 0.4809]], "relaxed_in": "r²SCAN", "starting_structure": "a calculated one, made by putting other elements into a structure from the Materials Project or the Crystallography Open Database and relaxing it with the learned potential PET-OMat"}, "ground_state": {"method": "r²SCAN", "program": "dft", "energy_above_hull_meV_per_atom": 64}, "notes_on_the_results": {"notes": ["By their coarse meshes of k-points, the list's energies can be several meV off.", "The crystal's structure is within 0.1 Å of space group Cmm2.", "The crystal's relaxation began in space group P6mm with 13 atoms in the primitive cell, and didn't keep that symmetry.", "Spins are opposed in all of the Mn2–Mn4 pairs at 2.63 Å and in all of the Mn1–Mn3 pairs at 2.63 Å. The spins form (100) layers 2.3 Å apart, two up and two down.", "This is the lowest state found from 25 collinear starts. The list's distances and energies, per Mn, are from rougher runs with fewer k-points, on one structure from earlier in the search, far from the final one. With the two compared states relaxed and with the full k-points, this state lies 14.2 meV per Mn below parallel spins. The list leaves out further states, from +32 up."]}}